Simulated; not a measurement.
{"formula": "Pd2As2O7", "space_group": "C2/m", "property": "orbital make-up of the electronic states", "method": {"name": "r²SCAN, with Löwdin's projections of the states", "program": "our DFT code", "known_error": "In our tests on 61 crystals, our DFT code and VASP agreed within 0.05 eV on a centre and 1 point on a share nine times in ten, but another choice of orbitals often changes a share by 10 to 60% of itself, and typically moves a centre by 0.1 eV, or by 0.3 for an early metal's d and 0.7 for a metal's p."}, "notes": ["Our DFT code projects the states on free atoms' orbitals, made orthogonal by Löwdin's method, and our own script averages over energy, so counts and shares are approximate.", "A shell's centre is the mean energy of the middle 80% of its filled states, over all its element's atoms, and its marks are the means around their 10% and 90% points. Its count includes its share of the bonds, so a formally empty shell has one too.", "What a shell has below the lowest energy that is counted, as in the 2s bands of N, O and F, is left out, so its count can be short.", "Energies are from the valence-band top, and states are counted down to −12 eV, or −17 for As 4s. A shell may have gaps between its marks, so its centre is a mean and needn't be a level. Weight in a distant band can pull a mark far out, and the centre too.", "The shares of the highest filled and the lowest empty state are means over any states that are degenerate with them. Those within 0.3 eV can differ, since a flatter band nearby can outweigh that state.", "The rest of the states lies in shells that aren't named, such as most elements' outer s, or in no orbital, as between the atoms. Most metals' empty p shells aren't projected on, so their neighbours' counts and shares take in part of that weight."], "caution": "The crystal's structure or ground state is in some doubt; see the notes after the results.", "structure": {"cell": {"a": 8.727, "b": 8.612, "c": 4.568, "beta": 114.94}, "sites": [["Pd", "4g", 0, 0.3167, 0], ["As", "4i", 0.1735, 0, 0.4118], ["O", "2c", 0, 0, 0.5], ["O", "4i", 0.3447, 0, 0.7783], ["O", "8j", 0.1795, 0.1599, 0.2104]], "relaxed_in": "r²SCAN", "starting_structure": "a calculated one from the Alexandria database"}, "values": {"filled_shells": {"Pd 4d": {"electrons_per_atom": 8.5, "centre_eV": -1.52, "lower_mark_eV": -5.4, "upper_mark_eV": -0.3}, "As 4s": {"electrons_per_atom": 0.5, "centre_eV": -10.25, "lower_mark_eV": -11.9, "upper_mark_eV": -4.4}, "As 4p": {"electrons_per_atom": 1.2, "centre_eV": -6.38, "lower_mark_eV": -9.2, "upper_mark_eV": -2.6}, "O 2p": {"electrons_per_atom": 4.9, "centre_eV": -4.21, "lower_mark_eV": -7.9, "upper_mark_eV": -1.5}}, "shares_within_0.3_eV_of_the_valence_band_top_percent": {"Pd 4d": 68, "O 2p": 25, "As 4p": 1, "the rest": 6}, "shares_within_0.3_eV_of_the_conduction_band_bottom_percent": {"Pd 4d": 57, "O 2p": 22, "As 4s": 4, "As 4p": 3, "the rest": 13}, "shares_of_the_highest_filled_state_percent": {"Pd 4d": 64, "O 2p": 29, "the rest": 6}, "shares_of_the_lowest_empty_state_percent": {"Pd 4d": 57, "O 2p": 24, "As 4s": 5, "As 4p": 2, "the rest": 13}}, "ground_state": {"method": "r²SCAN", "program": "our DFT code", "energy_above_hull_meV_per_atom": 105, "magnetic_order": "none"}, "notes_on_the_results": {"notes": ["The remaining notes are on the crystal's structure and ground state.", "Another structure of this formula, one built by analogy with a form of Pd₂P₂O₇, in space group C2/c, lies 52 meV per atom below the crystal.", "In our tests on compounds of Rh, Ir, Pd, Pt or Au with oxygen or a halogen, so narrow a gap in r²SCAN was typically 45 to 65% narrower than HSE06's, which may itself be too wide."]}, "run_times": {"this_property": ["Our DFT code, r²SCAN single point with density of states (11 atoms, 150 k-points, 1,400-point k-mesh for the density of states): 23 s on 16 vCPUs (AMD EPYC)."]}}